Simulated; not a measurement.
{"formula": "LaIrO3", "space_group": "Pnma", "property": "Seebeck coefficient against doping and temperature", "of": {"carriers": "holes"}, "method": {"name": "Boltzmann equation at a constant relaxation time, on HSE06's bands with spin–orbit coupling, as our own script fitted them to its levels and r²SCAN's", "program": "The DFT code and BoltzTraP2 26.3.1", "known_error": "In our only tests with gaps over 1 eV in r²SCAN, on three oxides and TiCoSb, whose gaps reach 2.2 eV, it fell short of all 14 measured coefficients, typically by a third."}, "notes": ["BoltzTraP2 interpolated the bands from 172 k-points that symmetry leaves distinct, and misses further points near the edges by about 2 meV.", "Each mass is that of one parabolic band with as many holes and the same conductivity or Seebeck coefficient.", "The values without an axis are for grains of all orientations side by side.", "While one sign of carrier conducts, the coefficient depends on how the relaxation time changes with energy, and not on its length. The second set of values has scattering in proportion to the density of states, which in doped crystals missed measurements by more, nearly always falling short, and sometimes had the wrong sign.", "Doping only moves the Fermi level in the static crystal's bands, which is crude at 10²¹ per cm³. Phonon drag and polarons are left out, and whether the crystal can be so doped or so heated isn't calculated.", "The remaining notes are on the crystal's structure and ground state.", "In our tests on compounds of Rh, Ir, Pd, Pt or Au with oxygen or a halogen, the gap in r²SCAN was typically 30 to 50% narrower than HSE06's, which may itself be too wide."], "caution": "Some of these results are doubtful; see the notes after them.", "values": {"net_doping_per_cm3": [1e+18, 1e+19, 1e+20, 1e+21], "seebeck_coefficient_microvolt_per_K": {"300 K": [595, 398, 209, 73], "600 K": [696, 498, 303, 134], "900 K": [752, 554, 357, 172]}, "seebeck_coefficient_with_scattering_by_density_of_states_microvolt_per_K": {"300 K": [534, 338, 156, 33], "600 K": [629, 431, 238, 72], "900 K": [684, 486, 289, 108]}, "seebeck_coefficient_by_axis_microvolt_per_K": {"a": {"300 K": [604, 406, 219, 78], "600 K": [705, 507, 312, 137], "900 K": [758, 559, 362, 174]}, "b": {"300 K": [595, 398, 209, 74], "600 K": [698, 500, 306, 139], "900 K": [755, 557, 360, 176]}, "c": {"300 K": [587, 390, 201, 64], "600 K": [682, 484, 290, 120], "900 K": [739, 540, 344, 161]}}, "conductivity_over_relaxation_time_1e18_per_ohm_m_s": {"300 K": [0.013, 0.13, 1.2, 10], "600 K": [0.011, 0.11, 1.1, 9.7], "900 K": [0.0095, 0.095, 0.94, 8.5]}, "conductivity_over_relaxation_time_by_axis_1e18_per_ohm_m_s": {"a": {"300 K": [0.0087, 0.087, 0.86, 8.4], "600 K": [0.0083, 0.083, 0.82, 7.8], "900 K": [0.0074, 0.074, 0.73, 6.8]}, "b": {"300 K": [0.019, 0.19, 1.8, 15], "600 K": [0.016, 0.16, 1.6, 15], "900 K": [0.014, 0.14, 1.4, 13]}, "c": {"300 K": [0.01, 0.1, 0.98, 7.5], "600 K": [0.0083, 0.083, 0.81, 6.6], "900 K": [0.0067, 0.067, 0.66, 5.6]}}, "fermi_level_below_the_valence_band_top_eV": {"300 K": [-0.11, -0.05, 0.01, 0.14], "600 K": [-0.29, -0.17, -0.04, 0.12], "900 K": [-0.49, -0.31, -0.13, 0.08]}, "conductivity_mass_in_electron_masses": {"300 K": [2.2, 2.2, 2.3, 2.7], "600 K": [2.6, 2.6, 2.6, 2.9], "900 K": [3.0, 3.0, 3.0, 3.3]}, "seebeck_mass_in_electron_masses": {"300 K": [2.2, 2.2, 2.2, 2.5], "600 K": [2.4, 2.4, 2.4, 2.6], "900 K": [2.5, 2.5, 2.5, 2.5]}, "highest_power_factor_over_relaxation_time_1e10_W_per_m_K2_s": {"300 K": 6.2, "600 K": 17, "900 K": 25}, "doping_at_that_power_factor_per_cm3": {"300 K": 3e+20, "600 K": 1e+21, "900 K": 1e+21}, "seebeck_coefficient_at_that_power_factor_microvolt_per_K": {"300 K": 130, "600 K": 136, "900 K": 172}, "gap_of_these_bands_eV": 2.16}, "structure": {"cell": {"a": 5.897, "b": 7.928, "c": 5.446}, "sites": [["La", "4c", 0.0715, 0.25, 0.4775], ["Ir", "4a", 0, 0, 0], ["O", "4c", 0.4703, 0.25, 0.6044], ["O", "8d", 0.1978, 0.5509, 0.6866]], "relaxed_in": "r²SCAN", "starting_structure": "a calculated one from the Alexandria database"}, "ground_state": {"method": "r²SCAN", "program": "dft", "energy_above_hull_meV_per_atom": 75, "magnetic_order": "none"}, "notes_on_the_results": {"notes": ["The bands are r²SCAN's, corrected by a fit to HSE06's own levels at 38 k-points. Near the edges the fit misses a point that is left out of it by about 5 meV, on average.", "The bands have a gap of 2.16 eV, against a gap of 1.02 eV in r²SCAN with spin–orbit coupling. HSE06 places f bands only roughly, so these results would be unreliable if the narrow f bands of La lay near a band edge, which this calculation doesn't tell.", "Within 0.3 eV of their top, the valence bands have maxima at Γ (one valley).", "The highest power factor is sought among the dopings of 10¹⁷ to 10²¹ per cm³ that give the coefficient the carriers' own sign, and leave the Fermi level within 0.5 eV of the gap. At 900 K it is still rising at one of those limits."]}, "run_times": {"this_property": ["r²SCAN+SOC single point with band energies, 6 runs (20 atoms, 36 k-points): from 14 s (bands at 3 k-points) to 38 s (bands at 63 k-points) on 16 vCPUs (AMD EPYC), summing to 2.8 min.", "Gaussian-process model of a hybrid's correction to the bands, 3 runs: 2 s each on 4 vCPUs (AMD EPYC), summing to 6 s.", "HSE06+SOC single point with band energies, 5 runs (20 atoms, 3×3×3 k-mesh, bands at 6 k-points, light settings): 52 s to 1.7 min each on 32 vCPUs (AMD EPYC), summing to 6.2 min.", "BoltzTraP2, band interpolation and Boltzmann transport (20 atoms, 10 bands, 172 irreducible k-points): 5 s on 4 vCPUs (AMD EPYC).", "BoltzTraP2, band interpolation and search for valleys (20 atoms, 10 bands, 172 irreducible k-points): 2 s on 4 vCPUs (AMD EPYC).", "Together these used 4.1 vCPU-hours."]}}